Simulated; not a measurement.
{"formula": "Sc2OsPt", "space_group": "Fm-3m", "property": "plasma frequency and Fermi velocity", "method": {"name": "r²SCAN", "program": "The DFT code and BoltzTraP2 26.3.1", "known_error": "In our tests on 28 metals, its plasma frequencies missed the measured ones by 13% in the median and were mostly too high, most of all in the magnets Fe and FeSn, at 1.7 and 2.6 times the measured."}, "notes": ["BoltzTraP2 interpolated the bands from 4495 irreducible k-points. The sums over the Fermi surface are at 300 K, without spin–orbit coupling. The plasma frequency is Drude's, unscreened. All electrons are taken to have one mean free path λ, which isn't calculated. Correlations that make electrons heavier are left out."], "structure": {"cell": {"a": 6.462}, "sites": [["Sc", "8c", 0.25, 0.25, 0.25], ["Os", "4a", 0, 0, 0], ["Pt", "4b", 0.5, 0.5, 0.5]], "relaxed_in": "r²SCAN", "starting_structure": "a calculated one from the Materials Project"}, "values": {"plasma_frequency_eV": 3.53, "rms_fermi_velocity_1e5_m_per_s": 6.21, "resistivity_times_mean_free_path_1e-16_ohm_m2": 26.4}, "ground_state": {"method": "r²SCAN", "program": "dft", "energy_above_hull_meV_per_atom": 44, "magnetic_order": "none"}, "notes_on_the_results": {"notes": ["On their own k-mesh, these sums have 0.21 states per eV and atom at the Fermi level.", "The remaining notes are on the crystal's structure and ground state.", "The crystal lies 44 meV per atom above another structure of this formula, one from Alexandria in space group P4/mmm."]}, "run_times": {"this_property": ["r²SCAN single point with band energies, 9 runs (4 atoms, 9×9×9 k-mesh): from 4 s (bands at 47 k-points) to 6 s (bands at 680 k-points) on 4 vCPUs (AMD EPYC), summing to 45 s.", "r²SCAN single point with band energies, 3 runs (4 atoms, 9×9×9 k-mesh): from 11 s (bands at 1,661 k-points) to 15 s (bands at 2,247 k-points) on 16 vCPUs (Intel Xeon), summing to 37 s.", "BoltzTraP2, band interpolation and Boltzmann transport, 5 runs (4 atoms, 4 bands): from 12 s (120 irreducible k-points) to 55 s (1,661 irreducible k-points) on 4 vCPUs (AMD EPYC), summing to 1.9 min.", "BoltzTraP2, band interpolation and Boltzmann transport (4 atoms, 4 bands, 4,495 irreducible k-points): 4.7 min on 32 vCPUs (AMD EPYC).", "Together these used 2.8 vCPU-hours."]}}